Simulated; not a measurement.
{"molecule": "ZnPh", "what": "The cross section and rate for the ionisation of phenylzinc by electrons, with its polarisability, in the gas", "formula": "C6H5Zn", "ligands": {"Ph": "phenyl"}, "about": "Each species is calculated as one molecule in vacuum, in its lowest form found. Molecules are chosen to fill series, and some have never been made.", "series": ["The ions of MPh, in the gas", "The ions of ZnX, in the gas"], "method": {"structure": "The lowest form found of the neutral, a doublet, from starts that the learned potential OrbMol-v2 proposed. It was relaxed in ωB97X-D3(BJ), in PySCF.", "cross_section": "The binary-encounter-Bethe (BEB) model of Kim and Rudd (Phys. Rev. A 50, 3954), a formula with no fitted constant, on the binding and kinetic energies of Hartree–Fock orbitals from PySCF 2.15.1. Those are in def2-TZVP. The level with the largest share (98%) of the orbital that ωB97X-D3(BJ)'s ion lacks is moved to ωB97M-V's vertical ionisation energy, as is any that lies above that, and the others keep Hartree–Fock's energies, which are often too deep. The rates depend strongly on those levels, so they're rougher than the peak. It's the total over all the ions that a collision gives, but leaves out excitation followed by autoionisation. Orbitals of like energies are listed together. Atoms beyond Ne have that basis uncontracted, and SBKJC core potentials, after Huo and Kim (Chem. Phys. Lett. 319, 576). Ionisation from those cores is left out.", "on_G₀W₀'s_levels": "The same sum, on ωB97X-D3(BJ)'s orbitals in that basis, with their binding energies from PySCF's G₀W₀ (density-fitted, by analytic continuation), and with no level moved. Each estimates a band of the photoelectron spectrum, without spin–orbit coupling, though beyond about 20 eV a real band often breaks up into satellites. Levels that DFT puts deeper than 40 eV only keep DFT's energies, and are marked so. A level's make-up is Löwdin's, in the free atoms' orbitals. Each spin has levels of its own, which only roughly stand for the ion's multiplets.", "dipole_and_polarisability": "ωB97M-V without its VV10 term, in PySCF, with all electrons in x2c-TZVPPall and diffuse functions. The polarisability is the electronic part alone, from the dipole in small static fields."}, "checks_against_measurements": ["On 13 measured peak cross sections of main-group molecules (etchants, CO2 and halides of Si, Ga, Ge and Sn), BEB on Hartree–Fock's levels is off by a mean of 1.54 Å² (20.6%), and it misses the limits that were set beforehand (20% in values, 50% in their differences, and 85% of those with the right sign). Its mean signed error is -9.8%, and its largest is 3.71 Å². Its differences between related molecules are 38% off, and 10 of the 11 that are clearly not zero have the right sign. On those 13, BEB on G₀W₀'s levels is off by 22.7%, and misses the limits too. On 7 more (alcohols, oxides of nitrogen and C2H2), which are too few to judge, the two are off by 12.5% and 20.6%, or 16.1% and 19.5% with a rough value for SiMe4.", "The rates, and the cross sections away from the peak, aren't checked.", "On 240 measured photoelectron bands up to 20 eV, of 50 small closed-shell molecules with no metal (matched in order), G₀W₀ is off by a mean of 0.24 eV (1.6%) and at most 1.0 eV, which passes the limit of 3% that was set beforehand. On 58 measured first bands of closed shells, many with heavy atoms, G₀W₀ is off by a mean of 0.15 eV (1.3%) and at most 0.5 eV, which passes the limit of 3% that was set beforehand. Radicals' aren't checked.", "On 16 measured polarisabilities (of hydrides, halides, three metallocenes and OsO4), ωB97M-V is off by a mean of 0.31 Å³ (3.6%), which passes the limit of 6% that was set beforehand, as do its trends. It had no case like this one, so this counts as unchecked."], "vertical_ionisation_energy_eV": {"ωB97M-V": 7.22, "PBE0-D3(BJ)": 7.23, "r²SCAN-D4": 7.32, "B2GP-PLYP-D3(BJ)": 7.18, "CCSD(T)": 7.23}, "Hartree–Fock_orbitals_[binding_eV,kinetic_eV,electrons]": [[7.7, 19.3, 1, "moved to the ionisation energy"], [9.4, 29.0, 4], [10.3, 33.3, 1], [11.7, 37.9, 1], [13.1, 37.9, 2], [13.5, 24.6, 2], [14.7, 36.2, 2], [15.7, 32.4, 2], [16.5, 41.4, 2], [16.8, 35.5, 2], [18.8, 30.3, 2], [21.1, 207.1, 2], [21.4, 283.6, 3], [21.5, 302.2, 5], [21.9, 126.2, 1], [22.2, 63.4, 2], [22.2, 112.9, 1], [27.3, 43.0, 4], [31.0, 39.4, 2], [106.1, 151.1, 6], [158.4, 79.2, 2], [305.3, 435.8, 12]], "BEB_cross_section_Å²": {"8 eV": 0.152, "10 eV": 0.75, "12 eV": 1.87, "15 eV": 3.65, "20 eV": 6.77, "30 eV": 11.2, "50 eV": 14.9, "70 eV": 15.6, "100 eV": 15.2, "200 eV": 12.2, "500 eV": 7.44, "1000 eV": 4.62}, "its_peak": {"eV": 72, "Å²": 15.6}, "BEB_rate_coefficient_for_Maxwellian_electrons_m³_per_s": {"kT = 2 eV": {"value": 9.9e-16, "with_the_methods'_highest_and_lowest_ionisation_energies": [9.6e-16, 1e-15]}, "kT = 3 eV": {"value": 5.6e-15, "with_the_methods'_highest_and_lowest_ionisation_energies": [5.5e-15, 5.7e-15]}, "kT = 5 eV": {"value": 2.8e-14, "with_the_methods'_highest_and_lowest_ionisation_energies": [2.8e-14, 2.8e-14]}, "kT = 10 eV": {"value": 1.2e-13, "with_the_methods'_highest_and_lowest_ionisation_energies": [1.2e-13, 1.2e-13]}}, "on_G₀W₀'s_levels": {"G₀W₀_levels_[binding_eV,kinetic_eV,electrons,make-up]": [[7.4, 26.6, 1, "53% Zn 4s, 25% C 2p"], [9.1, 30.7, 4, "98% C 2p"], [10.0, 35.9, 1, "57% C 2p, 30% Zn 4s"], [10.8, 38.5, 1, "55% C 2p, 32% Zn 4s"], [12.1, 39.1, 2, "69% C 2p, 29% H 1s"], [12.4, 27.4, 2, "94% C 2p"], [13.4, 43.0, 2, "68% C 2p, 21% H 1s"], [14.4, 33.5, 2, "72% C 2p, 25% H 1s"], [14.7, 55.4, 2, "90% C 2p"], [15.3, 48.0, 2, "44% C 2p, 34% H 1s"], [16.6, 253.9, 2, "82% Zn 3d"], [16.8, 295.1, 8, "97% Zn 3d"], [17.2, 47.9, 1, "57% C 2p, 24% H 1s"], [17.2, 61.3, 1, "55% C 2p, 21% H 1s"], [19.3, 42.8, 3, "52% C 2p, 30% C 2s"], [19.5, 40.5, 1, "50% C 2p, 30% C 2s"], [23.3, 43.5, 4, "60% C 2s, 28% C 2p"], [26.1, 39.9, 2, "72% C 2s"], [90.2, 150.5, 6, "100% Zn 3p", "DFT's"], [137.5, 78.8, 2, "100% Zn 3s", "DFT's"], [279.5, 435.4, 12, "99% C 1s", "DFT's"]], "BEB_cross_section_Å²": {"8 eV": 0.0985, "10 eV": 0.719, "12 eV": 1.87, "15 eV": 3.96, "20 eV": 7.58, "30 eV": 12.7, "50 eV": 16.7, "70 eV": 17.5, "100 eV": 17.1, "200 eV": 13.8, "500 eV": 8.41, "1000 eV": 5.24}, "its_peak": {"eV": 72, "Å²": 17.5}, "BEB_rate_coefficient_for_Maxwellian_electrons_m³_per_s": {"kT = 2 eV": 9.8e-16, "kT = 3 eV": 5.9e-15, "kT = 5 eV": 3.1e-14, "kT = 10 eV": 1.4e-13}, "agreement": "Its first level, at 7.36 eV, is 2% above ωB97M-V's vertical ionisation energy. Its peak is 12% above that on Hartree–Fock's levels, and its rate at kT = 3 eV is 5% above theirs."}, "in_ωB97M-V": {"dipole_moment_D": 0.07, "mean_polarisability_Å³": 16.3}, "atoms_in_ωB97X-D3(BJ)_Å": "Zn 0.000 0.000 0.000; C 0.441 2.310 -1.817; C 0.602 2.958 -3.037; C 0.560 2.233 -4.221; C 0.355 0.859 -4.180; C 0.194 0.216 -2.957; C 0.233 0.929 -1.756; H 0.479 2.900 -0.905; H 0.761 4.032 -3.063; H 0.688 2.736 -5.173; H 0.321 0.287 -5.102; H 0.036 -0.859 -2.952", "run_times": ["ωB97X-D3(BJ) relaxations of a neutral species, with its vibrations, and its single points in four functionals and with spin–orbit coupling, and its ions at that structure, its Hartree–Fock orbitals and its dipole in small fields, in PySCF (12 atoms): 949 s on 8 vCPUs (AMD EPYC).", "ωB97X-D3(BJ) single points of a neutral and its cation, with the neutral's Hartree–Fock orbitals and G0W0 levels, in PySCF (12 atoms): 138 s on 4 vCPUs (AMD EPYC)."]}